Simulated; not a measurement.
{"formula": "PdAu2Bi", "space_group": "Pmmn", "property": "orbital make-up of the electronic states", "method": {"name": "r²SCAN, with Löwdin's projections of the states", "program": "our DFT code", "known_error": "In our tests on 61 crystals, our DFT code and VASP agreed within 0.05 eV on a centre and 1 point on a share nine times in ten, but another choice of orbitals often changes a share by 10 to 60% of itself, and typically moves a centre by 0.1 eV, or by 0.3 for an early metal's d and 0.7 for a metal's p."}, "notes": ["Our DFT code projects the states on free atoms' orbitals, made orthogonal by Löwdin's method, and our own script averages over energy, so counts and shares are approximate.", "A shell's centre is the mean energy of the middle 80% of its filled states, over all its element's atoms, and its marks are the means around their 10% and 90% points. Its count includes its share of the bonds, so a formally empty shell has one too.", "Energies are from the Fermi level, and states are counted down to −12 eV, or −17 for Bi 6s and Bi 6p. A shell may have gaps between its marks, so its centre is a mean and needn't be a level. Weight in a distant band can pull a mark far out, and the centre too.", "Densities of states are of both spins, and are converged to about 5%, except beside narrow peaks and in dips. Those at the Fermi level are averaged over about 0.1 eV, so beside a steep edge they take in its tail.", "The rest of the states lies in shells that aren't named, such as most elements' outer s, or in no orbital, as between the atoms. Most metals' empty p shells aren't projected on, so their neighbours' counts and shares take in part of that weight.", "These states are calculated without spin–orbit coupling, which would split Au 5d and Bi 6p."], "values": {"filled_shells": {"Pd 4d": {"electrons_per_atom": 9.4, "centre_eV": -2.55, "lower_mark_eV": -4.9, "upper_mark_eV": -1.3}, "Au 5d": {"electrons_per_atom": 9.7, "centre_eV": -4.21, "lower_mark_eV": -5.8, "upper_mark_eV": -2.2}, "Bi 6s": {"electrons_per_atom": 1.9, "centre_eV": -10.8, "lower_mark_eV": -12.2, "upper_mark_eV": -3.2}, "Bi 6p": {"electrons_per_atom": 3.1, "centre_eV": -3.53, "lower_mark_eV": -6.3, "upper_mark_eV": -0.6}}, "states_at_the_fermi_level_per_eV_per_atom": 0.3, "mean_states_per_eV_per_atom_in_ranges_from_the_fermi_level": {"−1.5 to 0 eV": 0.56, "−0.3 to 0 eV": 0.33, "0 to 0.3 eV": 0.28, "0 to 1.5 eV": 0.33}, "shares_at_the_fermi_level_percent": {"Bi 6p": 37, "Pd 4d": 18, "Au 5d": 15, "Bi 6s": 2, "the rest": 29}, "states_at_the_fermi_level_per_eV_per_atom_of_its_element": {"Pd 4d": 0.21, "Au 5d": 0.087, "Bi 6s": 0.024, "Bi 6p": 0.43}}, "structure": {"origin_choice": 2, "cell": {"a": 4.562, "b": 5.69, "c": 6.102}, "sites": [["Pd", "2a", 0.25, 0.25, 0.2219], ["Au", "4e", 0.25, 0.0018, 0.636], ["Bi", "2b", 0.25, 0.75, 0.0926]], "relaxed_in": "r²SCAN", "starting_structure": "a calculated one from the Alexandria database"}, "ground_state": {"method": "r²SCAN", "program": "our DFT code", "energy_above_hull_meV_per_atom": 61, "magnetic_order": "none"}, "notes_on_the_results": {"notes": ["Within 1.5 eV of the Fermi level the density of states, per eV and atom and averaged over about 0.1 eV, is highest (0.89) at −1.10 eV. Within 1.5 eV of the Fermi level it is lowest (0.26) at +0.30 eV."]}, "run_times": {"this_property": ["Our DFT code, r²SCAN single point with density of states (8 atoms, 288 k-points, 1,980-point k-mesh for the density of states): 21 s on 16 vCPUs (AMD EPYC)."]}}